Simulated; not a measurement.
{"series": "Ions by the loss of F from Si(CF3)Fₙ, in the gas", "what_changes": "the number of F ligands, n", "about": "These values are gathered from the members' own records, and the series may have further members that aren't given here. A pair of members is compared in the methods that have both. The methods disagree on it if two put it in opposite orders, each by more than any stated margin, and it's otherwise too close to tell if one is within that margin. Signs are counted likewise. A percentage is null where the mean size is within the margin. Agreement between methods doesn't show that they're right.", "quantities": [{"quantity": "the threshold at 0 K of dissociative attachment, with the electron on what is lost, in eV", "methods_and_checks": ["A threshold is the least energy that an electron has to bring for the parts at rest, with no barrier or resonance calculated, and a negative one means that the step gives out energy. Single points in PySCF, in a triple-zeta basis with diffuse functions (quadruple zeta for CCSD(T)), on ωB97X-D3(BJ) structures, with a shared spin–orbit shift and, unless the value is vertical, zero-point energy. A member may never have been made. Each ion has the lowest form that any start reached. Other isomers weren't searched for, and may lie lower. Thresholds of attachment aren't checked against measurements."], "members": [{"member": "e⁻ + Si(CF3)F → Si(CF3) + F⁻", "ωB97M-V": 2.99, "PBE0-D3(BJ)": 2.82, "r²SCAN-D4": 2.86, "B2GP-PLYP-D3(BJ)": 2.84, "CCSD(T)": 2.91}, {"member": "e⁻ + Si(CF3)F2 → Si(CF3)F + F⁻", "ωB97M-V": 1.5, "PBE0-D3(BJ)": 1.83, "r²SCAN-D4": 2.03, "B2GP-PLYP-D3(BJ)": 1.67, "CCSD(T)": 1.64}], "agreement": {"margin": 0.05, "all methods": {"on_each_member's_sign": {"agree": 2, "disagree": 0}, "on_each_pair's_order": {"agree": 1, "disagree": 0}}, "PBE0-D3(BJ) against ωB97M-V": {"on_each_member's_sign": {"agree": 2, "disagree": 0}, "on_each_pair's_order": {"agree": 1, "disagree": 0}, "mean_difference": 0.08, "mean_absolute_difference_as_percent_of_the_mean_size": 11.1, "mean_absolute_difference_in_changes_between_members_as_percent_of_their_mean_size": 33.6}, "r²SCAN-D4 against ωB97M-V": {"on_each_member's_sign": {"agree": 2, "disagree": 0}, "on_each_pair's_order": {"agree": 1, "disagree": 0}, "mean_difference": 0.2, "mean_absolute_difference_as_percent_of_the_mean_size": 14.7, "mean_absolute_difference_in_changes_between_members_as_percent_of_their_mean_size": 44.3}, "B2GP-PLYP-D3(BJ) against ωB97M-V": {"on_each_member's_sign": {"agree": 2, "disagree": 0}, "on_each_pair's_order": {"agree": 1, "disagree": 0}, "mean_difference": 0.01, "mean_absolute_difference_as_percent_of_the_mean_size": 7.1, "mean_absolute_difference_in_changes_between_members_as_percent_of_their_mean_size": 21.5}, "CCSD(T) against ωB97M-V": {"on_each_member's_sign": {"agree": 2, "disagree": 0}, "on_each_pair's_order": {"agree": 1, "disagree": 0}, "mean_difference": 0.03, "mean_absolute_difference_as_percent_of_the_mean_size": 4.9, "mean_absolute_difference_in_changes_between_members_as_percent_of_their_mean_size": 14.8}}}, {"quantity": "the threshold at 0 K of dissociative ionisation, in eV", "methods_and_checks": ["A threshold is the least energy that an electron has to bring for the parts at rest, with no barrier or resonance calculated, and a negative one means that the step gives out energy. Single points in PySCF, in a triple-zeta basis with diffuse functions (quadruple zeta for CCSD(T)), on ωB97X-D3(BJ) structures, with a shared spin–orbit shift and, unless the value is vertical, zero-point energy. A member may never have been made. Each ion has the lowest form that any start reached. Other isomers weren't searched for, and may lie lower. The check that follows covers only the members that are marked as within it. On 16 measured thresholds of dissociative ionisation (of halomethanes, three hydrides and three carbonyls), ωB97M-V is off by a mean of 0.25 eV (2.1%), which passes the limit of 3% that was set beforehand, as do its trends."], "members": [{"member": "e⁻ + Si(CF3)F → Si(CF3)⁺ (rearranged) + F + 2 e⁻", "note": "Si(CF3)⁺ has 1 stretched or broken C–F bond (2.72 Å) and 1 new Si–F contact at a bonding distance (1.57 Å). So this value isn't comparable with an intact ion's.", "ωB97M-V": 12.7, "PBE0-D3(BJ)": 12.83, "r²SCAN-D4": 12.91, "B2GP-PLYP-D3(BJ)": 12.75, "CCSD(T)": 12.84}, {"member": "e⁻ + Si(CF3)F2 → Si(CF3)F⁺ + F + 2 e⁻", "ωB97M-V": 14.53, "PBE0-D3(BJ)": 14.57, "r²SCAN-D4": 14.73, "B2GP-PLYP-D3(BJ)": 14.73, "CCSD(T)": 14.85}], "agreement": {"margin": 0.05, "all methods": {"on_each_member's_sign": {"agree": 2, "disagree": 0}, "on_each_pair's_order": {"agree": 1, "disagree": 0}}, "PBE0-D3(BJ) against ωB97M-V": {"on_each_member's_sign": {"agree": 2, "disagree": 0}, "on_each_pair's_order": {"agree": 1, "disagree": 0}, "mean_difference": 0.085, "mean_absolute_difference_as_percent_of_the_mean_size": 0.6, "mean_absolute_difference_in_changes_between_members_as_percent_of_their_mean_size": 4.9}, "r²SCAN-D4 against ωB97M-V": {"on_each_member's_sign": {"agree": 2, "disagree": 0}, "on_each_pair's_order": {"agree": 1, "disagree": 0}, "mean_difference": 0.205, "mean_absolute_difference_as_percent_of_the_mean_size": 1.5, "mean_absolute_difference_in_changes_between_members_as_percent_of_their_mean_size": 0.5}, "B2GP-PLYP-D3(BJ) against ωB97M-V": {"on_each_member's_sign": {"agree": 2, "disagree": 0}, "on_each_pair's_order": {"agree": 1, "disagree": 0}, "mean_difference": 0.125, "mean_absolute_difference_as_percent_of_the_mean_size": 0.9, "mean_absolute_difference_in_changes_between_members_as_percent_of_their_mean_size": 8.2}, "CCSD(T) against ωB97M-V": {"on_each_member's_sign": {"agree": 2, "disagree": 0}, "on_each_pair's_order": {"agree": 1, "disagree": 0}, "mean_difference": 0.23, "mean_absolute_difference_as_percent_of_the_mean_size": 1.7, "mean_absolute_difference_in_changes_between_members_as_percent_of_their_mean_size": 9.8}}}, {"quantity": "the threshold at 0 K of dissociative attachment, with the electron on what remains, in eV", "methods_and_checks": ["A threshold is the least energy that an electron has to bring for the parts at rest, with no barrier or resonance calculated, and a negative one means that the step gives out energy. Single points in PySCF, in a triple-zeta basis with diffuse functions (quadruple zeta for CCSD(T)), on ωB97X-D3(BJ) structures, with a shared spin–orbit shift and, unless the value is vertical, zero-point energy. A member may never have been made. Each ion has the lowest form that any start reached. Other isomers weren't searched for, and may lie lower. Thresholds of attachment aren't checked against measurements."], "members": [{"member": "e⁻ + Si(CF3)F → Si(CF3)⁻ + F", "ωB97M-V": 4.57, "PBE0-D3(BJ)": 4.1, "r²SCAN-D4": 4.1, "B2GP-PLYP-D3(BJ)": 4.38, "CCSD(T)": 4.36}, {"member": "e⁻ + Si(CF3)F2 → Si(CF3)F⁻ + F", "ωB97M-V": 3.55, "PBE0-D3(BJ)": 3.54, "r²SCAN-D4": 3.71, "B2GP-PLYP-D3(BJ)": 3.65, "CCSD(T)": 3.61}], "agreement": {"margin": 0.05, "all methods": {"on_each_member's_sign": {"agree": 2, "disagree": 0}, "on_each_pair's_order": {"agree": 1, "disagree": 0}}, "PBE0-D3(BJ) against ωB97M-V": {"on_each_member's_sign": {"agree": 2, "disagree": 0}, "on_each_pair's_order": {"agree": 1, "disagree": 0}, "mean_difference": -0.24, "mean_absolute_difference_as_percent_of_the_mean_size": 5.9, "mean_absolute_difference_in_changes_between_members_as_percent_of_their_mean_size": 45.1}, "r²SCAN-D4 against ωB97M-V": {"on_each_member's_sign": {"agree": 2, "disagree": 0}, "on_each_pair's_order": {"agree": 1, "disagree": 0}, "mean_difference": -0.155, "mean_absolute_difference_as_percent_of_the_mean_size": 7.8, "mean_absolute_difference_in_changes_between_members_as_percent_of_their_mean_size": 61.8}, "B2GP-PLYP-D3(BJ) against ωB97M-V": {"on_each_member's_sign": {"agree": 2, "disagree": 0}, "on_each_pair's_order": {"agree": 1, "disagree": 0}, "mean_difference": -0.045, "mean_absolute_difference_as_percent_of_the_mean_size": 3.6, "mean_absolute_difference_in_changes_between_members_as_percent_of_their_mean_size": 28.4}, "CCSD(T) against ωB97M-V": {"on_each_member's_sign": {"agree": 2, "disagree": 0}, "on_each_pair's_order": {"agree": 1, "disagree": 0}, "mean_difference": -0.075, "mean_absolute_difference_as_percent_of_the_mean_size": 3.3, "mean_absolute_difference_in_changes_between_members_as_percent_of_their_mean_size": 26.5}}}]}